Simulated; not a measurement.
{"formula": "BiCr2SbO8", "space_group": "Cmmm", "property": "effective masses", "method": {"name": "r²SCAN+U without spin–orbit coupling or phonons, as the bare bands' conductivity masses, averaged over each edge's carriers at 300 K", "program": "The DFT code and BoltzTraP2 26.3.1"}, "notes": ["A carrier's mass is the harmonic mean over directions.", "The distance to the next band is the least at one k-point, among the states within 0.1 eV of the edge.", "The masses are averaged over magnetic domains.", "Spin–orbit coupling on its heavy atoms can change the masses markedly.", "The moments are held in their order, which a real crystal may have lost at 300 K. Another order, even of nearly the same energy, can halve or double a heavy mass.", "These masses can depend strongly on the U, and with the same U two codes differed by a quarter in one of our tests. Real carriers in such a crystal may hop as small polarons, which are left out.", "The remaining notes are on the crystal's structure and ground state.", "In our tests on oxides, the gap in r²SCAN with a U missed measured ones by 0.5 eV on average, and was about as often too wide as too narrow.", "r²SCAN+U can choose the wrong magnetic order, or give one to a crystal that really has none."], "caution": "Some of these results are doubtful; see the notes after them.", "values": {"electron_mass_mₑ": 0.68, "electron_masses_by_direction_mₑ": {"along a": 0.5, "along b": 0.74, "along c": 0.94}, "electron_density_of_states_mass_mₑ": 0.71, "effective_density_of_conduction_states_at_300_K_per_cm3": 1.5e+19, "distance_to_the_next_conduction_band_of_its_spin_eV": 1.23, "hole_mass_mₑ": 7.2, "hole_masses_by_direction_mₑ": {"along a": 5.2, "along c": 6.7, "along b": 14}, "hole_density_of_states_mass_mₑ": 10, "effective_density_of_valence_states_at_300_K_per_cm3": 8.4e+20, "distance_to_the_next_valence_band_of_its_spin_eV": 0.09}, "structure": {"cell": {"a": 6.468, "b": 6.606, "c": 6.329}, "sites": [["Bi", "2a", 0, 0, 0], ["Cr", "4l", 0, 0.5, 0.2571], ["Sb", "2d", 0, 0, 0.5], ["O", "4g", 0.3175, 0, 0], ["O", "4h", 0.305, 0, 0.5], ["O", "8n", 0, 0.1995, 0.2634]], "relaxed_in": "r²SCAN+U (U = 1 eV on Cr)", "starting_structure": "a calculated one from the Alexandria database"}, "ground_state": {"method": "r²SCAN+U", "program": "dft", "energy_above_hull_meV_per_atom": 77, "magnetic_order": "antiferromagnetic"}, "notes_on_the_results": {"notes": ["The gap of these bands, 0.75 eV, is well under HSE06's, 1.90, but HSE06 can overstate the gaps of such compounds, so either may be the nearer.", "The magnetic cell is twice as large as the crystal's primitive cell. That folds the bands, so the next band can be the same one, brought from another wavevector."], "on_the_method": {"known_error": "We have no test on magnets or on bands as narrow as its holes', whose masses depend strongly on the functional and the U, and whose real carriers often hop as small polarons."}}, "run_times": {"this_property": ["r²SCAN+U single point with band energies, 6 runs (24 atoms, 384 k-points, spin-polarised): from 40 s (bands at 1 k-point) to 1.9 min (bands at 320 k-points) on 16 vCPUs (AMD EPYC), summing to 7.7 min.", "BoltzTraP2, band interpolation and Boltzmann transport (24 atoms, 10 bands, 524 irreducible k-points): 10 s on 4 vCPUs (AMD EPYC).", "Together these used 2.1 vCPU-hours."]}}